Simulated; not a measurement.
{"formula": "CaSn5Te6", "space_group": "C2/m", "property": "Mössbauer parameters", "of": {"nucleus": "119Sn"}, "method": {"name": "r²SCAN+rVV10", "program": "dft", "known_error": "In our tests its isomer shifts missed 27 measured ones by 0.12 mm/s on average, and its splittings were typically a quarter off, and too large for tin(II)."}, "notes": ["The parameters are for atoms at rest. Velocities are for the γ ray of 23.87 keV. The splitting has the sign of eQVzz, for the excited level's tabulated quadrupole moment Q of −132 mb (Stone, IAEA, INDC(NDS)-0833, 2021). A site's number counts its element's sites in the structure's order.", "The isomer shift is against CaSnO₃ or SnO₂, from the density at the nucleus by a straight line that is fitted to the measured shifts of 27 sites. How well it ranks similar crystals hasn't been tested.", "Spin–orbit coupling is left out, which can move the gradients at and beside Sn and Te. In our tests it moved some heavy elements' by next to nothing, and Bi's in Bi₂Se₃ by over half.", "The remaining notes are on the crystal's structure and ground state.", "The ground state's two gaps alone don't show whether spin–orbit coupling has inverted the bands.", "Without spin–orbit coupling, a narrow gap in r²SCAN+rVV10 of a compound of Sb, Te, Hg or Tl can be too wide as well as too narrow.", "With spin–orbit coupling a gap in r²SCAN+rVV10 is usually too narrow, unless the bands are inverted, so it needn't be nearer the real one than the gap without."], "values": {"sites": {"Sn1": {"isomer_shift_mm_per_s": 3.62, "quadrupole_splitting_mm_per_s": -0.31, "Vzz_1e21_V_per_m2": 3.58, "asymmetry": 0.46, "Vzz_axis": "towards a neighbouring Te"}, "Sn2": {"isomer_shift_mm_per_s": 3.54, "quadrupole_splitting_mm_per_s": 0.07, "Vzz_1e21_V_per_m2": -0.9, "asymmetry": 0.16, "Vzz_axis": "at 57° to its shortest bond (to Te)"}, "Sn3": {"isomer_shift_mm_per_s": 3.61, "quadrupole_splitting_mm_per_s": 0.16, "Vzz_1e21_V_per_m2": -1.95, "asymmetry": 0.09, "Vzz_axis": "towards a neighbouring Te"}}, "mean_isomer_shift_mm_per_s": 3.58}, "structure": {"cell": {"a": 7.772, "b": 13.464, "c": 7.777, "beta": 109.44}, "sites": [["Ca", "2a", 0, 0, 0], ["Sn", "2d", 0, 0.5, 0.5], ["Sn", "4g", 0, 0.3319, 0], ["Sn", "4h", 0, 0.1641, 0.5], ["Te", "4i", 0.2506, 0, 0.7516], ["Te", "8j", 0.2498, 0.1667, 0.2497]], "relaxed_in": "r²SCAN+rVV10", "starting_structure": "a calculated one from the Alexandria database"}, "ground_state": {"method": "r²SCAN+rVV10", "program": "dft", "energy_above_hull_meV_per_atom": 21, "magnetic_order": "none"}, "notes_on_the_results": {"notes": ["By Löwdin's projections, Sn1's valence shell holds 1.90 s and 1.90 p electrons, of which the p orbital along the axis of Vzz holds 0.60 electrons, and the two across it 0.65 each on average; Sn2's valence shell holds 1.88 s and 1.94 p electrons, of which the p orbital along the axis of Vzz holds 0.65 electrons, and the two across it 0.65 each on average; Sn3's valence shell holds 1.90 s and 1.90 p electrons, of which the p orbital along the axis of Vzz holds 0.65 electrons, and the two across it 0.63 each on average. These counts move charge from anions to cations, so they compare only between sites with like neighbours, and to about 0.03 electron. In our tests an imbalance of under 0.2 electron followed the gradient poorly. In a few test crystals an s electron was worth about +3.6 mm/s of shift, and a p electron −0.4."]}, "run_times": {"this_property": ["r²SCAN+rVV10 single point with electric field gradients (12 atoms, 108 k-points): 12 s on 16 vCPUs (AMD EPYC).", "r²SCAN+rVV10 single point (12 atoms, 108 k-points): 17 s on 16 vCPUs (AMD EPYC).", "Together these used 7.7 vCPU-minutes."]}}